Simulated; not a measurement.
{"formula": "MgCO3", "space_group": "R-3c", "property": "point defect", "of": {"defect": "interstitial O"}, "method": {"name": "HSE06 supercell at one k-point, with the atoms held where r²SCAN left them after a search in PBEsol, and corrected for its size", "program": "VASP 6.6.1, with our DFT code for the band gap and the permittivities, and pydefect 0.10.1 for the correction", "known_error": "This sort of defect wasn't checked systematically, but donors' levels deeper than 0.1 eV were 0.3 eV from measured ones on average, and anion vacancies' 0.5 eV."}, "notes": ["Charges from +2 to −2 were calculated, in a supercell of 110 atoms whose images lie 10.3 Å apart. There, at one mean-value k-point, away from Γ, VASP relaxed 16 defect structures with PBEsol, and then, with r²SCAN, the best at each charge that the defect held. A relaxation stops, often at its first step in the second functional, once it is predicted to gain under 4 meV more in the first or 8 meV in the second, and that gain is counted. One that runs out of steps may have up to 50 meV left. The size correction (after Kumagai and Oba) uses a static permittivity of 5.5 to 7.1 by axis.", "Each charge's spin was chosen at a k-point that splits degenerate levels, and in PBEsol unless another came close there, so a higher one may be the true one. Only its likeliest places were calculated, so a lower one may have been missed. Only the nearest neighbours are listed, so longer bonds may be left out.", "The remaining notes are on the crystal's structure and ground state.", "The gap in r²SCAN is typically 20 to 30% too narrow, by our tests."], "caution": "Some of these results are doubtful; see the notes after them.", "structure": {"cell": {"a": 4.636, "c": 14.949}, "sites": [["Mg", "6b", 0, 0, 0], ["C", "6a", 0, 0, 0.25], ["O", "18e", 0.277, 0, 0.25]], "relaxed_in": "r²SCAN", "starting_structure": "a measured one from the Crystallography Open Database"}, "values": {"host_band_gap_eV": 7.16, "stable_charges": [1, 0, -2], "transition_levels": [{"charges": "+1/0", "above_valence_band_eV": 0.77, "below_conduction_band_eV": 6.39}, {"charges": "0/-2", "above_valence_band_eV": 3.69, "below_conduction_band_eV": 3.47}]}, "ground_state": {"method": "r²SCAN", "program": "our DFT code", "energy_above_hull_meV_per_atom": 0, "magnetic_order": "none"}, "notes_on_the_results": {"notes": ["VASP then ran HSE06 on five of the defect's structures and on the perfect cell, with the atoms held. Those are the states that were stable in r²SCAN or might become so, and the hybrid hasn't tested any other charge. The valence-band top is the perfect cell's highest level, moved by r²SCAN's step from its k-point to the true top, and the gap of 7.2 eV is HSE06's by our DFT code.", "As the Fermi level rises through the gap, the defect's charge goes from +1 to 0, then −2. (+1/0) lies 0.77 eV above the valence-band top and 6.39 eV below the conduction-band bottom. (0/−2) lies 3.69 eV above the valence-band top and 3.47 eV below the conduction-band bottom. It takes more than one electron at once (negative U), and there the charge −1 lies 0.16 eV higher.", "Counting from the valence-band top, the study from r²SCAN's energies, in the same gap, has (+1/0) at 1.03 eV; (0/−2) at 3.66 eV.", "At a charge of −2, it has 1 C at 1.39 Å and 2 Mg at 2.08 Å, and one O atom has moved 0.9 Å away from it. At a charge of 0, it has 1 C at 1.31 Å and 1 O at 1.41 Å, and one O atom has moved 0.7 Å away from it. At a charge of +1, with one unpaired electron and 60% of the atoms' spin on one O, it has 1 O at 1.37 Å.", "At a charge of +1, HSE06 leaves a force of 1.9 eV/Å, net of any in the perfect cell, on an atom, so that state might gain up to some tenths of an eV by relaxing.", "HSE06 often makes so wide a gap too narrow, by a few tenths of an eV or, in the widest, by over 2 eV, so levels may lie further from one edge or both than is given, and one just inside the true gap may be missed.", "The remaining notes are on the crystal's structure and ground state.", "Learned potentials relaxed some other structures of this formula and put them higher, and DFT didn't calculate them, so one may still be lower."]}, "run_times": {"this_property": ["Our DFT code, r²SCAN single point (10 atoms, 100 k-points): 6 s on 4 vCPUs (AMD EPYC).", "Our DFT code, HSE06 single point with band energies (10 atoms, 4×4×4 k-mesh, bands at 4 k-points): 15 s on 16 vCPUs (AMD EPYC).", "Our DFT code, r²SCAN single point with band energies (10 atoms, 200 k-points, bands at 4 k-points): 4 s on 4 vCPUs (AMD EPYC).", "Our DFT code, r²SCAN DFPT Γ-point phonons, permittivity and Born charges with their ground state (10 atoms, 100 k-points, further k-points of its own for the field's response): 9 s on 16 vCPUs (AMD EPYC).", "pydefect, finite-size charge corrections, 19 runs: 2 to 4 s each on 4 vCPUs (AMD EPYC), summing to 56 s.", "Its runs, timed or not, include those on the perfect crystal, and the semilocal search for the defect's structures."]}}